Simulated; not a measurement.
{"formula": "CaMgGe2O6", "space_group": "C2/c", "property": "Bader charges", "method": {"name": "r²SCAN, with Bader's analysis of the density", "program": "our DFT code", "known_error": "In our tests on over 100 crystals, our DFT code's and VASP's mean charges of an element differed by 0.01 e in the median, and by about 0.3 e at most, in perchlorates, where our DFT code's match a calculation with all the electrons."}, "notes": ["Sites are numbered by element in the order of the structure's list, and are given only where an element's atoms differ by 0.05 e or more.", "A Bader charge is not an oxidation state: in a salt it's usually smaller, and in an alloy it also counts how the atoms share the space.", "Our own script averages the atoms' charges, and gives any maximum of the density on a bond between two like atoms of a non-metal or metalloid to those atoms.", "The remaining notes are on the crystal's structure and ground state.", "The gap in r²SCAN is typically 20 to 30% too narrow, by our tests."], "values": {"mean_charges_e": {"Ca": 1.64, "Mg": 1.77, "Ge": 2.45, "O": -1.39}, "charges_of_unlike_sites_e": {"O1": -1.42, "O2": -1.39, "O3": -1.35}, "mean_basin_volumes_Å3": {"Ca": 11.7, "Mg": 4.6, "Ge": 7.7, "O": 14.5}}, "structure": {"cell": {"a": 10.124, "b": 8.948, "c": 5.431, "beta": 105.26}, "sites": [["Ca", "4e", 0, 0.1948, 0.25], ["Mg", "4e", 0, 0.5886, 0.25], ["Ge", "8f", 0.2157, 0.0991, 0.7726], ["O", "8f", 0.1081, 0.4088, 0.1333], ["O", "8f", 0.1356, 0.2633, 0.6591], ["O", "8f", 0.1411, 0.0286, 0.0144]], "relaxed_in": "r²SCAN", "starting_structure": "a calculated one from the Materials Cloud three-dimensional crystals database, as copied in the data set Massive Atomic Diversity"}, "ground_state": {"method": "r²SCAN", "program": "our DFT code", "energy_above_hull_meV_per_atom": 0, "magnetic_order": "none"}, "run_times": {"this_property": ["Our DFT code, r²SCAN single point with Bader charges (20 atoms, 180 k-points): 11 s on 16 vCPUs (AMD EPYC)."]}}